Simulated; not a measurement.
{"formula": "BaMo(PO4)2", "space_group": "P-3", "property": "magnetic ground state among collinear orders", "method": {"name": "r²SCAN+U (U = 2.7 eV on Mo)", "program": "dft", "known_error": "On oxides and halides with a U in our tests, it told rightly whether a magnet has a net moment or is an antiferromagnet in 158 of 184, missed measured ordered moments by 0.3 μB on average, and gave an order to 10 of 11 that really have none. Its competing phases and elements may have used any of our builds. Put on one zero, their energies agreed within 0.13 meV per atom in nine of ten, but about one magnetic run in fifty ended in another state."}, "notes": ["The moments are spins alone, and a site's is that within a sphere whose radius is about 0.4 of its atom's shortest bond. That holds only a third to three quarters of a 4d or 5d ion's spin.", "The gap in r²SCAN+U may be too narrow, but a U on Mo or W can also open a gap in a crystal that is really a metal."], "caution": "Some of these results are doubtful; see the notes after them.", "structure": {"cell": {"a": 4.908, "c": 7.824}, "sites": [["Ba", "1a", 0, 0, 0], ["Mo", "1b", 0, 0, 0.5], ["P", "2d", "1/3", "2/3", 0.2739], ["O", "2d", "1/3", "2/3", 0.0805], ["O", "6g", 0.0619, 0.3487, 0.339]], "relaxed_in": "r²SCAN+U (U = 2.7 eV on Mo)", "starting_structure": "a calculated one from the Alexandria database"}, "values": {"magnetic_order": "ferromagnetic", "kind_of_order_is_decided_in_this_method": false, "net_moment_μB_per_formula_unit": 2.0, "magnetisation_T": 0.14, "site_moments_μB": {"Mo": 1.17}, "list_of_orders": [{"order": "spins opposed in none of the Mo–Mo pairs at 4.91 Å and all at 7.82 Å", "energy_meV_per_magnetic_atom": 0.0}, {"order": "parallel spins", "energy_meV_per_magnetic_atom": 0}, {"order": "spins opposed in 2/3 of the Mo–Mo pairs at 4.91 Å and all at 7.82 Å", "energy_meV_per_magnetic_atom": 0.8}, {"order": "spins opposed in 2/3 of the Mo–Mo pairs at 4.91 Å and none at 7.82 Å", "energy_meV_per_magnetic_atom": 0.8}]}, "measured": ["Measured on BaMo(PO4)2 (C2/m): ordered moment 1.42 μB (for Mo, with a calculated covalent form factor, at 1.5 K, by neutron diffraction, on a powder)."], "ground_state": {"method": "r²SCAN+U", "program": "dft", "energy_above_hull_meV_per_atom": 6}, "notes_on_the_results": {"notes": ["By their coarse meshes of k-points, the list's energies can be several meV off.", "The lowest orders that were compared lie within 1 meV per magnetic atom of each other, so in this method the crystal would order only below about 10 K, if at all, unless other pairs of spins couple more strongly.", "The crystal lies 6 meV per atom above another structure of this formula, one from the Materials Project in space group P-1.", "The magnetic order is undecided, since the lowest states are too close to rank with confidence. One of them has opposed spins and no net moment, and the values are for another.", "This is the lowest state found from five collinear starts. The list's distances and energies, per Mo, are from rougher runs with fewer k-points, on the structure relaxed from parallel spins. With the full k-points, and relaxed only where that promised a gain, the best other state lies within 0.1 meV per Mo of it. In the rougher runs, an opposed order at +0.8 meV per Mo has a gap in r²SCAN+U that is 0.21 eV wider than parallel spins'. The list leaves out the state without moments, which lies at +1976.", "The electrons with a U may settle in several states, and this is the lowest that a search found in this cell."]}}